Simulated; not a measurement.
{"film": "amorphous In–Ga–Zn oxide (In:Ga:Zn = 1:2:1)", "defect": "an added O₂ molecule", "series": "O₂ molecules in amorphous In–Ga–Zn oxide (In:Ga:Zn = 1:2:1), from site to site", "method": "Plane-wave PAW DFT in our DFT code, at the one k-point (¼, ¼, ¼) and at the film's own fixed lattice. r²SCAN found the structures, with the middle of a smooth cutoff at 330 eV in the searches and then at 540 eV. HSE06, DD-PBE0 and HISS are single points at those structures, at 510 eV. DD-PBE0 has 1/ε∞ = 0.287 of exact exchange, by the film's calculated ε∞, and HISS is a double range-separated hybrid. An even number of electrons was relaxed without spin, and then tested for a lower magnetic state in r²SCAN, but not in the hybrids. \"HSE06, relaxed\" is no single point, but has each structure converged again in HSE06. At each charge DFT relaxed starting structures about the site. Where a first round of those gave a form of the wanted sort, with an even number of electrons, a learned potential proposed more. The lowest form of that sort was taken, which needn't be the lowest in the cell. Where hops were searched, it then settled, step by step, into any lower minimum that it reaches with its charge kept, either over less than 0.2 eV or, if that minimum is no hop away, by a way no higher than its lowest hop. The film wasn't annealed about it. The two added O stay bonded: as a molecule at 0, a superoxide at −1 and a peroxide at −2. Unlike other even forms, the molecule was relaxed with spin, as a triplet, and has to keep at least 1.4 of its spin of 2 on its own atoms. Two separate added O may lie lower, and so may the charge −4, as two oxide ions. The first starts lay within about 3.5 Å of the chosen O, and were followed wherever they relaxed to. No dispersion correction was added, which would lower a molecule's energy in the film. Its turning and rattling are treated as harmonic vibrations, which is crude in a wide void. A formation energy has the Fermi level at the same method's conduction edge, counts O from ½O₂ at rest, and has Kumagai and Oba's correction for a charge's images. A level (q/q′) is the Fermi level at which those charges' lowest forms tie. Unless they say otherwise, levels are counted from the same method's conduction edge in the perfect cell, with its atoms at rest, so a positive one is in the band. The valence edge is that cell's highest filled level, and a level under it means that the holes would rather be in the band. Two charges' forms may lie at different places, and what is calculated from both then includes the energy of that move. The edges are from a 2×2×2 mesh through Γ. Electrons that spread over more than a quarter of the atoms are the band's, and give no value. Atoms' charges and spins, lengths and harmonic wavenumbers are r²SCAN's, the last with all but the defect's own atoms held. A free energy adds the ideal gases, those atoms' modes and an O₂'s spin states, less the chosen O's three modes for each O of the film that those atoms include or replace, and no other change in the film's vibrations or edges. To see whether the glass itself had relaxed, each of r²SCAN's forms was undone and relaxed, which can miss a gain. A form one hop away wasn't, and may include one. It's the end of a hop that was recorded, and others may end lower. In, Ga and Zn count as bonded to O, F or N within 2.65, 2.35 and 2.5 Å, and to Cl within 0.35 more. Two anions are bonded within 2.1 Å, or 2.3 with Cl. A metal's count of O leaves out an added O₂. Its bond to O is broken or made if it passes that length by 0.15 Å on both sides. Coordinates are in Å from the middle of the defect's anions, or from the O that has most of a lone hole, as are a form's distances to the chosen site and to other forms. The film's change leaves out any atom that is added or taken out, with its bonds.", "film's_making": "The film is modelled by 8 cubic, periodic and stoichiometric cells of 171 atoms, with no surface and no hydrogen of their own. A learned potential cooled each from a melt, at 10 K/ps from 1,900 to 700 K, at no pressure. r²SCAN relaxed the cells to zero pressure, though a cube keeps a shear stress of about 1 GPa, and aged them: it put a vacancy (neutral, and +2) or a proton at each O, or a hydride beside each metal atom, relaxed, undid that and relaxed again, and kept any form that was over 0.04 eV lower with no O–O or metal–metal bond. A wider search can still find lower ones. A sputtered or ALD film isn't made so, and its structure may differ.", "known_errors": "At 30 sites of ten such defects in three compositions, r²SCAN's search was repeated with up to twice the starts and other random shakes. Of their 55 forms, 51 kept their energy within 0.05 eV. The other four differed by 0.3 to 0.5 eV (20 to 35% of r²SCAN's mean gap), two each way, so a search can miss a lower form. In cells four times as large, relaxed again in r²SCAN at the lower cutoff and with no new search, 55 formation energies moved by 0.13 eV, and 39 levels by 0.12 (root mean squares; both about 9% of that gap). Those of charged added O, of two holes and of two trapped electrons moved by up to 0.5. At the same structures, 16 r²SCAN levels differed in VASP by 0.04 eV, and 47 formation energies by 0.08 (root mean squares; 3 and 6% of that gap). From each method's conduction edge, 27 two-electron levels of added O, and of N, F or Cl in an O's place, lay on average 0.60 eV higher in r²SCAN than in the RPA with G₀W₀'s edge, and 0.42 higher in HSE06 (20 and 14% of G₀W₀'s gap). DD-PBE0's and HISS's differed from the RPA's by 2 and 4% of it (root mean squares).", "lab_check": "No energy or level of this defect in an amorphous film was compared with a measurement, so those and their trends with composition are unchecked. We found no sound measured energy of a peroxide of In, Ga or Zn. In crystals, the enthalpies of making Li₂O₂, SrO₂ and BaO₂ from their metals' oxides and O₂ were compared with measured ones, at 298 K and with r²SCAN's harmonic modes. HSE06's were too high by 0.29 eV for each added O (a root mean square; 49% of their size), which misses our bar of 0.2 eV, DD-PBE0's by 49%, HISS's by 41% and r²SCAN's by 27%. HSE06's changes between metals were off by 17% of the measured changes, within our bar of 50%. HSE06's gap of amorphous InGaZnO₄ is 21% under measured ones, and DD-PBE0's and HISS's are 8 to 9% over.", "cell": {"atoms": "In18 Ga36 Zn18 O99", "side_Å": 12.93, "film's_density_g/cm³": 5.66}, "site": "cell 8, site 106, an O that was chosen beside its cell's widest void", "cell's_gap_eV": {"r²SCAN": 1.71, "HSE06": 2.87, "DD-PBE0": 3.94, "HISS": 3.82, "HSE06, relaxed": 2.92}, "calculated_static_permittivity_in_the_correction": 12.2, "charges": [{"charge": "0", "starting_structures": "28, of which 3 shared their charge with a band, or had another spin on the molecule", "it_is": "a triplet O₂ molecule", "bonds": ["O–O at 1.206 Å"], "its_anions": [{"atom": "O", "its_metals_(and_how_many_O_each_has)": "none", "Bader_charge_e": 0.02, "spin": 0.99}, {"atom": "O", "its_metals_(and_how_many_O_each_has)": "none", "Bader_charge_e": -0.08, "spin": 0.9}], "from_the_chosen_site_Å": 2.64, "film's_change": {"furthest_move": "O by 0.20 Å"}, "atoms_within_3.5_Å_xyz": "O -0.42 0.06 0.43; O 0.42 -0.06 -0.43; O 1.39 2.10 1.15; O -1.49 -1.63 -1.70; O 1.88 -0.75 1.97; O -0.79 -2.56 0.97; O -1.95 1.49 -1.62; Ga 1.47 0.96 2.57; Ga -0.27 2.91 1.31; Ga 3.07 -0.81 0.59; Ga -0.42 2.34 -2.19; Ga 0.07 -2.19 -2.43; Ga -2.71 -0.22 -1.96; O -1.98 2.32 1.42; O 1.62 -1.20 -2.74; O -3.27 -0.91 -0.11; Ga -2.31 -2.56 -0.16", "its_own_atoms'_wavenumbers_cm⁻¹": [1580, 199, 187, 158, 117, 84], "formation_energy_eV": {"r²SCAN": 0.2, "HSE06": 0.56, "DD-PBE0": 0.54, "HISS": 0.49, "HSE06, relaxed": 0.55}, "to_add_for_a_free_energy_eV": {"against": "0.2 bar of O₂", "100 °C": 0.62, "250 °C": 0.85}}, {"charge": "−1", "starting_structures": "14", "it_is": "a superoxide ion", "bonds": ["O–O at 1.324 Å"], "its_anions": [{"atom": "O", "its_metals_(and_how_many_O_each_has)": "Ga at 2.02 Å (4 O)", "Bader_charge_e": -0.51, "spin": 0.34}, {"atom": "O", "its_metals_(and_how_many_O_each_has)": "none", "Bader_charge_e": -0.25, "spin": 0.61}], "from_the_chosen_site_Å": 2.75, "film's_change": {"furthest_move": "O by 0.40 Å"}, "atoms_within_3.5_Å_xyz": "O 0.43 -0.41 -0.29; O -0.43 0.41 0.29; Ga 2.26 -0.28 0.56; O 1.44 -0.19 2.26; Ga -0.45 -1.46 -2.22; O -1.46 -2.00 1.09; O -2.12 -1.02 -1.62; O 1.11 -0.59 -2.78; O 0.78 2.72 1.24; Ga 0.78 1.49 2.60; O 2.90 1.31 -0.33; Zn 0.60 -1.82 2.89; O 3.05 -1.62 -0.48", "its_own_atoms'_wavenumbers_cm⁻¹": [1169, 436, 281, 235, 170, 118], "highest_filled_Kohn–Sham_level,_where_it's_over_the_valence_edge_and_lies_at_the_defect,_from_the_conduction_edge_eV": {"r²SCAN": -0.61, "HSE06": -1.84, "DD-PBE0": -2.94, "HISS": -2.95, "HSE06, relaxed": -1.69}, "formation_energy_eV": {"r²SCAN": -0.14, "HSE06": -0.01, "DD-PBE0": -0.47, "HISS": -0.48, "HSE06, relaxed": -0.03}, "of_which_the_images'_correction_in_r²SCAN_eV": 0.1, "to_add_for_a_free_energy_eV": {"against": "0.2 bar of O₂", "100 °C": 0.69}}, {"charge": "−2", "starting_structures": "40", "it_is": "a peroxide ion", "bonds": ["O–O at 1.503 Å"], "its_anions": [{"atom": "O", "its_metals_(and_how_many_O_each_has)": "Zn at 2.10 Å (4 O), Ga at 2.11 Å (5 O), In at 2.17 Å (5 O)", "Bader_charge_e": -0.74}, {"atom": "O", "its_metals_(and_how_many_O_each_has)": "In at 2.13 Å (5 O), In at 2.26 Å (5 O)", "Bader_charge_e": -0.72}], "from_the_chosen_site_Å": 3.83, "film's_change": {"furthest_move": "O by 1.07 Å", "move_over_0.5_Å": "4 O", "bonds_broken": "1 In–O and 1 Zn–O", "bonds_made": "1 Ga–O"}, "its_own_atoms'_wavenumbers_cm⁻¹": [881, 477, 435, 364, 248, 191], "highest_filled_Kohn–Sham_level,_where_it's_over_the_valence_edge_and_lies_at_the_defect,_from_the_conduction_edge_eV": {"r²SCAN": -0.98, "HSE06": -2.13, "DD-PBE0": -3.21, "HISS": -3.13, "HSE06, relaxed": -2.09}, "formation_energy_eV": {"r²SCAN": -0.22, "HSE06": -0.22, "DD-PBE0": -1.16, "HISS": -1.24, "HSE06, relaxed": -0.28}, "of_which_the_images'_correction_in_r²SCAN_eV": 0.43, "to_add_for_a_free_energy_eV": {"against": "0.2 bar of O₂", "100 °C": 0.76}}], "between_the_charges'_forms_in_r²SCAN_Å": {"0 and −1": 0.9, "0 and −2": 5.6, "−1 and −2": 5.9}, "levels_from_the_conduction_edge_eV": {"(0/−2)": {"r²SCAN": -0.21, "HSE06": -0.39, "DD-PBE0": -0.85, "HISS": -0.86, "HSE06, relaxed": -0.42}, "(0/−1)": {"r²SCAN": -0.34, "HSE06": -0.57, "DD-PBE0": -1.01, "HISS": -0.97, "HSE06, relaxed": -0.59}, "(−1/−2)": {"r²SCAN": -0.08, "HSE06": -0.21, "DD-PBE0": -0.69, "HISS": -0.76, "HSE06, relaxed": -0.25}}, "correlation_energy_U,_the_second_electron's_level_less_the_first's_eV": {"r²SCAN": 0.26, "HSE06": 0.36, "DD-PBE0": 0.31, "HISS": 0.22, "HSE06, relaxed": 0.34}, "stablest_of_these_charges_at_the_conduction_edge,_before_any_hop": {"r²SCAN": "−2", "HSE06": "−2", "DD-PBE0": "−2", "HISS": "−2", "HSE06, relaxed": "−2"}, "those_methods_agree_on_it": true, "note_on_the_runs": "A run of rough relaxations has up to four, with the time of all and the steps of the longest.", "run_times": ["rough r²SCAN relaxations of a search, in our DFT code, 8 runs (171 to 173 atoms): 32 to 2,766 s each on 8 vCPUs (AMD EPYC, Intel Xeon).", "rough r²SCAN relaxations of a search, in our DFT code, 28 runs (171 to 173 atoms): 72 to 2,547 s each on 4 vCPUs (AMD EPYC, Intel Xeon).", "relaxations with a learned potential, and not DFT, 2 runs (173 atoms): 5 to 8 s each on one shared H100.", "r²SCAN relaxation and single point, in our DFT code (173 atoms): 583 s on 16 vCPUs (Intel Xeon).", "single points in HSE06, DD-PBE0, HISS, with the search for lower states, in our DFT code, 3 runs (173 atoms): 51 to 255 s each on one H100.", "HSE06 relaxation and single point, in our DFT code, 3 runs (173 atoms): 23 to 86 s each on one H100.", "r²SCAN force constants by finite differences, in our DFT code, 4 runs (171 to 173 atoms): 402 to 1,606 s each on 8 vCPUs (AMD EPYC, Intel Xeon).", "r²SCAN relaxation and single point, in our DFT code, 3 runs (171 to 173 atoms): 171 to 819 s each on 8 vCPUs (AMD EPYC, Intel Xeon).", "the molecule O₂ in each method, in our DFT code (2 atoms): 88 s on one H200.", "single points in HSE06, DD-PBE0, HISS, with the search for lower states, in our DFT code (171 atoms): 49 s on one H200.", "HSE06 relaxation and single point, in our DFT code (171 atoms): 24 s on one H200.", "single points in r²SCAN, HSE06, DD-PBE0, HISS, with the search for lower states, in our DFT code (171 atoms): 123 s on one H200.", "single points in HSE06, with the search for lower states, in our DFT code (171 atoms): 39 s on one H200."]}